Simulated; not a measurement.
{"formula": "SrIr", "space_group": "R-3m", "property": "relaxed structure and formation energy", "method": {"name": "r²SCAN+rVV10", "program": "dft", "known_error": "On layered crystals in our tests, it missed measured formation enthalpies by 0.08 eV per atom and volumes by 1.9% on average. Its competing phases and elements may have used any of our builds. Put on one zero, their energies agreed within 0.13 meV per atom in nine of ten, but about one magnetic run in fifty ended in another state."}, "notes": ["A learned potential took the relaxation's first steps, and DFT finished it. No distortion of lower symmetry was looked for, except any that an order of spins or orbitals brings, so the crystal may be unstable against one.", "The values with spin–orbit coupling rest on a further run, with no atom moved and the spins started along c. All the others leave it out.", "The hull is built from a list of measured and predicted phases of these elements, in the same method. Most of those were relaxed by a learned potential and then loosely by DFT, which in a few left the potential's cell as it was.", "In our tests the cohesive energies of 22 transition metals missed by 0.4 eV per atom on average, and a compound carries its elements' errors in proportion.", "The states at the Fermi level are averaged over about 0.1 eV.", "The magnetic orders were compared without spin–orbit coupling, which is strong on Ir, and can change which is lowest.", "r²SCAN+rVV10 can give a metal moments that are too large, or that the real one lacks, and can choose the wrong order."], "structure": {"cell": {"a": 4.306, "c": 24.561}, "sites": [["Sr", "6c", 0, 0, 0.0827], ["Ir", "6c", 0, 0, 0.3332]], "relaxed_in": "r²SCAN+rVV10", "before_relaxation": {"source": "a calculated one from the Alexandria database", "space_group": "R-3m", "cell": {"a": 4.353, "c": 24.496}, "sites": [["Sr", "6c", 0, 0, 0.0814], ["Ir", "6c", 0, 0, 0.3333]]}}, "values": {"formation_energy_eV_per_atom": -0.256, "energy_above_hull_meV_per_atom": 42, "cohesive_energy_eV_per_atom": 5.03, "band_gap_eV": 0.0, "states_at_fermi_level_per_eV_per_atom": 0.73, "unenhanced_sommerfeld_coefficient_mJ_per_K2_per_mol_of_atoms": 1.72, "density_g_per_cm3": 7.07, "volume_Å3_per_atom": 32.87, "magnetic_order": "antiferromagnetic", "kind_of_order_is_decided_in_this_method": true, "net_moment_μB_per_formula_unit": 0.0, "formation_energy_with_spin_orbit_eV_per_atom": -0.256, "band_gap_with_spin_orbit_eV": 0.0, "states_at_fermi_level_with_spin_orbit_per_eV_per_atom": 0.77, "dimensions_of_bonding": 2, "is_polar": false, "nearest_neighbours_Å": {"Ir–Ir": 2.49, "Sr–Ir": 3.21}, "neighbours": {"Sr": "6 Ir at 3.21 Å", "Ir": "3 Ir at 2.49 Å and 6 Sr at 3.21 Å"}, "lowest_mixture_of_other_formulas": [{"formula": "Sr2Ir3", "space_group": "Cmce", "share_of_atoms": 0.781, "formation_energy_eV_per_atom": -0.282, "structure_is_from": "OQMD"}, {"formula": "Sr6Ir", "space_group": "Pnma", "share_of_atoms": 0.219, "formation_energy_eV_per_atom": -0.128, "structure_is_from": "Alexandria"}], "energy_above_that_mixture_meV_per_atom": -7}, "notes_on_the_results": {"notes": ["The strongest bonds, judged by their lengths, form layers, and the shortest contact between those is Sr–Sr at 4.82 Å.", "The formation energy is relative to fcc Sr (ferromagnetic in r²SCAN+rVV10, unlike the real metal; the moments lower that metal by about 8 meV per Sr atom) and fcc Ir.", "The crystal lies 42 meV per atom above another structure of this formula, one built by analogy with a form of CaIr, in space group P6_3/mmc. That structure has a formation energy of −0.297 eV per atom and 27.1 Å³ per atom, and is listed with 4 atoms in its primitive cell. On its own mesh of k-points, that structure's gap is zero in r²SCAN+rVV10."]}, "run_times": {"relaxation_and_ground_state": ["The learned potential PET-MAD, first guess at the structure, which DFT may not use (4 atoms): 12 s on 4 vCPUs (AMD EPYC).", "r²SCAN+rVV10 single point, 5 runs: from 6 s (4 atoms, 256 k-points, spin-polarised, light settings) to 10 s (4 atoms, 81 k-points, spin-polarised) on 4 vCPUs, summing to 42 s.", "r²SCAN+rVV10 single point, 5 runs (spin-polarised, light settings): from 5 s (8 atoms, 128 k-points) to 17 s (16 atoms, 64 k-points) on 16 vCPUs, summing to 48 s.", "r²SCAN+rVV10 relaxation, 5 runs (spin-polarised): from 13 s (4 atoms, 392 k-points, 6 steps) to 2.1 min (8 atoms, 1,024 k-points, 10 steps) on 16 vCPUs (AMD EPYC), summing to 4.2 min.", "r²SCAN+rVV10 single point (4 atoms, 256 k-points, spin-polarised, light settings): 60 s on 4 vCPUs (Intel Xeon).", "r²SCAN+rVV10 single point with band energies (8 atoms, 1,024 k-points, bands at 111 k-points, spin-polarised): 18 s on 16 vCPUs (AMD EPYC).", "r²SCAN+rVV10 single point with density of states (8 atoms, 100 k-points, 800-point k-mesh for the density of states, spin-polarised): 9 s on 16 vCPUs (AMD EPYC).", "r²SCAN+rVV10+SOC single point with density of states (8 atoms, 100 k-points, 800-point k-mesh for the density of states): 32 s on 16 vCPUs (Intel Xeon).", "Together these used 1.7 vCPU-hours."]}}